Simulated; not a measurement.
{"formula": "V4O5F7", "space_group": "P1", "property": "altermagnetism and spin splitting", "method": {"name": "r²SCAN+U (U = 1 eV on V)", "program": "dft", "known_error": "Its classing of a given order agreed with a second analysis for all 137 antiferromagnets in our tests, so it is as sure as the calculated order and structure."}, "notes": ["The remaining notes are on the crystal's structure and ground state.", "In our tests on five chlorides and bromides, the gap in r²SCAN with a U was up to 1.5 eV too narrow. We have tested no fluoride, whose gap may be several eV too narrow.", "r²SCAN+U can choose the wrong magnetic order, or give one to a crystal that really has none.", "A U can give moments to a compound with one d electron that really has none, as it does the metal SrVO₃, and VO₂, whose ions really pair."], "structure": {"cell": {"a": 5.112, "b": 5.242, "c": 8.903, "alpha": 72.96, "beta": 89.68, "gamma": 61.26}, "sites": [["V", "1a", 0, 0, 0], ["V", "1a", 0.2183, 0.5182, 0.7651], ["V", "1a", 0.5417, 0.0157, 0.5031], ["V", "1a", 0.7772, 0.5241, 0.2591], ["O", "1a", 0.0333, 0.7993, 0.8828], ["O", "1a", 0.0864, 0.2904, 0.8549], ["O", "1a", 0.569, 0.2635, 0.3527], ["O", "1a", 0.9003, 0.7812, 0.5917], ["O", "1a", 0.9105, 0.754, 0.1815], ["F", "1a", 0.0826, 0.2499, 0.4419], ["F", "1a", 0.4145, 0.7569, 0.6757], ["F", "1a", 0.4232, 0.7543, 0.0949], ["F", "1a", 0.4573, 0.2549, 0.6412], ["F", "1a", 0.5289, 0.7626, 0.3917], ["F", "1a", 0.5767, 0.29, 0.9351], ["F", "1a", 0.9738, 0.2362, 0.1501]], "relaxed_in": "r²SCAN+U (U = 1 eV on V)", "starting_structure": "a calculated one from the Materials Project"}, "values": {"is_altermagnet": false, "largest_spin_moment_within_a_sphere_μB": 0.8}, "ground_state": {"method": "r²SCAN+U", "program": "dft", "energy_above_hull_meV_per_atom": 10, "magnetic_order": "antiferromagnetic"}, "notes_on_the_results": {"notes": ["In the calculated order, spins are parallel out to 3.54 Å, and opposed in all of the V1–V2 pairs at 3.75 Å and in all of the V1–V4 pairs at 3.81 Å. An element's sites are numbered as they come in the structure. The real crystal's pattern can be another.", "It isn't an altermagnet, since a translation takes one spin's atoms to the other's, which makes the two spins' bands the same at every k-point. None of the orders that were searched is one."]}}